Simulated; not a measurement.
{"formula": "C11H12N4", "space_group": "C2/c", "property": "band gap", "method": {"name": "HSE06, without phonons or spin–orbit coupling, but for the values that name the coupling", "program": "dft", "known_error": "In our tests on crystals of molecules or rare-gas atoms, HSE06's gap was 2 to 4.6 eV narrower than our G₀W₀'s and 3.8 narrower than one measured band gap, though 0.3 above one edge of absorption."}, "notes": ["HSE06's band edges were sought on its k-mesh, at points where the ground state's bands lie at or near their edges, and where its own levels pointed to a narrower gap. So a place that symmetry doesn't fix is usually taken from those bands, and is only rough.", "Coordinates of k are in the reciprocal axes of the conventional cell."], "structure": {"cell": {"a": 15.076, "b": 8.213, "c": 7.919, "beta": 90.35}, "sites": [["C", "4e", 0, 0.0091, 0.25], ["C", "8f", 0.0622, 0.2491, 0.8517], ["C", "8f", 0.0676, 0.2678, 0.3126], ["C", "8f", 0.0708, 0.0998, 0.3191], ["C", "8f", 0.1476, 0.2934, 0.755], ["C", "8f", 0.2065, 0.3853, 0.8639], ["H", "8f", 0.0301, 0.3622, 0.8903], ["H", "8f", 0.0793, 0.1808, 0.9654], ["H", "8f", 0.1238, 0.3364, 0.3611], ["H", "8f", 0.1287, 0.0421, 0.3737], ["H", "8f", 0.1316, 0.3694, 0.6456], ["H", "8f", 0.1819, 0.1845, 0.7098], ["N", "4e", 0, 0.3556, 0.25], ["N", "4e", 0, 0.8427, 0.25], ["N", "8f", 0.2493, 0.4604, 0.957]], "relaxed_in": "r²SCAN+rVV10", "starting_structure": "a measured one from the Crystallography Open Database"}, "values": {"band_gap_eV": 4.64, "gap_type": "indirect", "valence_top_at": "Γ", "conduction_bottom_at": "near k = (0.44, 0.47, −0.38)", "least_direct_gap_eV": 4.76, "least_direct_gap_at": "Γ", "band_gap_with_spin_orbit_eV": 4.64}, "ground_state": {"method": "r²SCAN+rVV10", "program": "dft", "energy_above_hull_meV_per_atom": 228, "band_gap_eV": 3.79, "magnetic_order": "none"}, "notes_on_the_results": {"notes": ["Spin–orbit coupling doesn't change the gap in r²SCAN on this structure, and so is taken not to change HSE06's.", "The remaining notes are on the crystal's structure and ground state.", "Its volume ends 7% smaller than in the measured structure from which it began. The calculation leaves out thermal and zero-point expansion."]}, "run_times": {"this_property": ["HSE06 single point with band energies (54 atoms, 18 k-points, bands at 5 k-points): 14 s on 16 vCPUs (AMD EPYC).", "r²SCAN single point, 2 runs (54 atoms): 3 s (24 k-points) and 12 s (90 k-points) on 16 vCPUs.", "r²SCAN single point with band energies, 2 runs (54 atoms, 24 k-points): 5 s (bands at 20 k-points) and 26 s (bands at 66 k-points) on 16 vCPUs.", "r²SCAN+SOC single point with band energies (54 atoms, 24 k-points, with a search for the band edges over many further k-points): 29 s on 16 vCPUs (Intel Xeon).", "Together these used 24 vCPU-minutes.", "Of these, the runs added for a study of the band edges with spin–orbit coupling (methods run: r²SCAN, r²SCAN+SOC) used 20 vCPU-minutes.", "A calculation may also rest on runs that weren't added for it."]}}